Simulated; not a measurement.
{"formula": "K2O2", "space_group": "Cmce", "property": "orbital make-up of the electronic states", "method": {"name": "r²SCAN, with Löwdin's projections of the states", "program": "our DFT code", "known_error": "In our tests on 61 crystals, our DFT code and VASP agreed within 0.05 eV on a centre and 1 point on a share nine times in ten, but another choice of orbitals often changes a share by 10 to 60% of itself, and typically moves a centre by 0.1 eV, or by 0.3 for an early metal's d and 0.7 for a metal's p."}, "notes": ["Our DFT code projects the states on free atoms' orbitals, made orthogonal by Löwdin's method, and our own script averages over energy, so counts and shares are approximate.", "A shell's centre is the mean energy of the middle 80% of its filled states, over all its element's atoms, and its marks are the means around their 10% and 90% points. Its count includes its share of the bonds, so a formally empty shell has one too.", "What a shell has below the lowest energy that is counted, as in the 2s bands of N, O and F, is left out, so its count can be short.", "Energies are from the valence-band top, and states are counted down to −12 eV, or −17 for K 3p. A shell may have gaps between its marks, so its centre is a mean and needn't be a level. Weight in a distant band can pull a mark far out, and the centre too.", "The shares of the highest filled and the lowest empty state are means over any states that are degenerate with them. Those within 0.3 eV can differ, since a flatter band nearby can outweigh that state.", "The remaining notes are on the crystal's structure and ground state.", "The gap in r²SCAN is typically 20 to 30% too narrow, by our tests."], "caution": "Some of these results are doubtful; see the notes after them.", "structure": {"cell": {"a": 6.694, "b": 6.961, "c": 6.45}, "sites": [["K", "8e", 0.25, 0.159, 0.25], ["O", "8f", 0, 0.0874, 0.5687]], "relaxed_in": "r²SCAN", "starting_structure": "a measured one from the Crystallography Open Database"}, "values": {"filled_shells": {"K 3p": {"electrons_per_atom": 6.0, "centre_eV": -13.31, "lower_mark_eV": -13.7, "upper_mark_eV": -13.1}, "O 2p": {"electrons_per_atom": 4.7, "centre_eV": -2.47, "lower_mark_eV": -4.9, "upper_mark_eV": -0.1}}, "shares_within_0.3_eV_of_the_valence_band_top_percent": {"O 2p": 95, "the rest": 5}, "shares_within_0.3_eV_of_the_conduction_band_bottom_percent": {"O 2p": 15, "the rest": 85}, "shares_of_the_highest_filled_state_percent": {"O 2p": 98, "the rest": 2}, "shares_of_the_lowest_empty_state_percent": {"O 2p": 13, "the rest": 87}}, "ground_state": {"method": "r²SCAN", "program": "our DFT code", "energy_above_hull_meV_per_atom": 0, "magnetic_order": "none"}, "notes_on_the_results": {"notes": ["The highest energy at which K 3p holds most of the states is −12.95 eV, and the next band begins 7.80 eV above that.", "The rest of the states lies in shells that aren't named, such as most elements' outer s, or in no orbital, as between the atoms. At the conduction-band bottom it is so large that the named shells are a poor description. Most metals' empty p shells aren't projected on, so their neighbours' counts and shares take in part of that weight."]}, "run_times": {"this_property": ["Our DFT code, r²SCAN single point with density of states (8 atoms, 100 k-points, 1,296-point k-mesh for the density of states): 5 s on 16 vCPUs (AMD EPYC)."]}}